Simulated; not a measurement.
{"formula": "NaCrSi2O6", "space_group": "C2/c", "property": "the elastic constants, and the bulk, shear and Young's moduli", "method": {"name": "small strains, starting from the crystal as relaxed in BEEF-vdW", "program": "VASP 6.6.1", "run_in": "BEEF-vdW", "as_run": ["VASP strained the relaxed crystal, in BEEF-vdW."], "in_general": "The cell is strained slightly along each independent direction, its atoms are relaxed, and the elastic constants are read from the stresses, in the ground state's own method and magnetic order. The moduli are Hill's means for a dense polycrystal at 0 K. They say how a perfect crystal gives at first, and nothing of when it yields or breaks. Our DFT code, VASP or ABINIT gives the forces and stresses, and our own scripts fit the constants to them. Outside our DFT code they also relax the atoms, and they correct VASP's stress for its cutoff."}, "notes": ["VASP strained the relaxed crystal, in BEEF-vdW."], "values": {"bulk_modulus_in_GPa": 116, "shear_modulus_in_GPa": 71, "Young's_modulus_in_GPa": 177}, "structure": {"cell": {"a": 9.733, "b": 8.804, "c": 5.333, "beta": 107.56}, "sites": [["Na", "4e", 0, 0.2008, 0.25], ["Cr", "4e", 0, 0.5939, 0.25], ["Si", "8f", 0.2079, 0.0912, 0.7671], ["O", "8f", 0.1145, 0.4197, 0.1372], ["O", "8f", 0.139, 0.2575, 0.6955], ["O", "8f", 0.1479, 0.0095, 0.9922]], "relaxed_in": "BEEF-vdW", "starting_structure": "a measured one from the Crystallography Open Database"}, "notes_on_the_results": {"notes": ["Elastic constants in GPa (atoms relaxed under strains of about 1%, x along a and y in the plane of a and b): C₁₁ = 204, C₁₂ = 80.6, C₁₃ = 51.3, C₂₂ = 198, C₂₃ = 60.2, C₃₃ = 272, C₄₄ = 66.5, C₅₅ = 50.7, C₆₆ = 90.7, C₁₅ = 16.3, C₂₅ = 9.0, C₃₅ = 12.8, C₄₆ = −0.4.", "A polycrystal, by Hill's mean: bulk modulus 116 GPa, shear modulus 71.0 GPa, Young's modulus 177 GPa, Poisson's ratio 0.25."]}, "run_times": {"this_calculation": ["The learned potential PET-OMat, finite-difference Hessian to precondition DFT's relaxation, 9 runs (20 atoms): 10 to 15 s each on 4 vCPUs (AMD EPYC), summing to 1.8 min.", "VASP, BEEF-vdW relaxation in a fixed cell for the elastic constants, 9 runs (20 atoms, 90 k-points, spin-polarised): from 7.5 min (2 steps) to 14 min (4 steps) on 32 vCPUs (AMD EPYC), summing to 1.7 h.", "Together these used 53 vCPU-hours."]}}